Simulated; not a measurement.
{"material": "amorphous SiO₂/largely crystalline HfO₂ with an oxide layer of 50% Ba and 50% Y", "family": "dipole layers between amorphous silica and largely crystalline hafnia", "design": {"dopant": "Y", "codopant": "Ba", "share": 50}, "added_cations_1e14_per_cm2": {"Ba": 3.63, "Y": 3.63}, "method": "Learned potentials made this structure. NEP89 quenched the two films, and PET-MAD relaxed them, and then, with every mass set to 25 u, melted the middle of the stack at 5000 K, held it at 3200 K for 4.5 ps, cooled it to 1400 K in 9 ps and then to 100 K, and relaxed it. r²SCAN at 500 eV (PAW, Γ point, dipole correction) then relaxed it for up to 12 steps, towards 0.12 eV/Å. Atoms tagged 0 stayed where the potentials put them, and those tagged 2 moved as one body. The undoped stacks' and crystalline oxides' values were calculated beforehand in the DFT code, with the same PAW files. A threshold shift is the vacuum step of a blank, which is the same stack with a layer of HfO₂, less this stack's.", "check_against_measurements": "This method missed its check: for six elements, differences between mean shifts were 0.32 V off, where 0.25 was allowed and predicting no change gives 0.44. That supports a large change's direction, and not its size. The other quantities are unchecked. No measured shift was compared for Ba. Measured with Y alone, in other stacks: −0.14 V for 0.1 nm of its oxide, and −0.22 V for 0.7 nm (Zheng et al., IEEE Transactions on Electron Devices, 2022).", "limits": "There is no silicon channel, gate metal or fixed charge, and the layer was put at the interface by hand. The potentials have no explicit long-range electrostatics. PET-MAD's energies favour large dipoles more than r²SCAN's do, so it probably exaggerates differences between layers. The slab's free faces can set its gap. The melt's height is fixed by an assumed volume for each oxide, which the added thickness mostly repeats.", "note": "This is one small glass. Its step scatters from glass to glass by 0.6 to 1.2 V, depending on the layer, so only the mean of many is a prediction. A state's shares are as the DFT code divides it among the atoms, and another division would give other shares.", "zero_of_the_shifts": "The blank only adds HfO₂ to HfO₂, which should shift nothing, yet its vacuum step lies 0.26 ± 0.05 V from that of the stack with no layer, for an unknown cause. So the zero of these shifts is unsure by about that much, and those from the blank were mostly more negative than the measured ones.", "threshold_shift_of_all_cells_V": {"mean": -1.091, "standard_error": 0.063, "cells": 128, "mean_from_the_stack_with_no_layer": -0.827}, "r2SCAN": {"vacuum_step_hafnia_less_silica_eV": -0.794, "slab_gap_eV": 4.108, "highest_filled_state_shares": {"Si": 0.02, "O": 0.95, "Hf": 0.02, "Ba": 0.0, "Y": 0.01}, "lowest_empty_state_shares": {"Si": 0.0, "O": 0.41, "Hf": 0.58, "Ba": 0.0, "Y": 0.0}, "threshold_shift_V": -0.578, "largest_force_left_eV_per_angstrom": 0.941, "dopants": {"Ba": {"effective_coordination_number": 6.6, "oxygen_bond_angstrom": 2.764, "share_of_its_oxygens_on_Si": 0.64, "share_of_its_oxygens_on_Hf": 0.48}, "Y": {"effective_coordination_number": 5.7, "oxygen_bond_angstrom": 2.293, "share_of_its_oxygens_on_Si": 0.59, "share_of_its_oxygens_on_Hf": 0.55}}, "Si_O_Si_bridges": 40, "oxygens_on_one_Si": 16, "O_O_bonds": 0}, "structure_from_the_learned_potentials": {"cell_angstrom": [10.5, 10.5, 29.0], "elements": "Si Si Si O Si O Si O O O O Si Si Si Si O O Si O Si Si O O Si O Si O O Si O O Si O Si O Si Si O Si Si Si O O O O O O O O Si O O O O Si O O O O O O O O O O O O O O O O O O Hf Hf O O O O O O O O O Hf O O O O O O O O Hf O O O Hf O Hf O O Hf O Hf Hf Hf O O O Hf O O Hf Hf O O Hf O O Hf Hf O O O Hf Hf O O Hf Hf O Hf O O O O Hf Hf O O Hf O O O O O O Ba Y O Ba O O O O Y Ba Y Ba Y O", "tags": "101111000111011101011101101001101000010001110000010101001001000001010111211112112111222122212111221211221122222222112222112121111211212112121221111111111111111111", "positions_angstrom": [[2.905, 6.676, 12.495], [4.583, 10.281, 5.975], [4.567, 5.98, 10.326], [10.254, 0.462, 12.009], [5.51, 2.757, 14.83], [8.261, 4.125, 9.941], [7.96, 3.932, 8.361], [3.571, 0.845, 5.217], [2.392, 4.998, 7.479], [1.77, 2.827, 11.153], [5.8, 6.752, 9.571], [5.366, 6.448, 16.137], [2.43, 1.911, 5.734], [2.746, 1.547, 11.134], [5.251, 2.852, 10.299], [2.857, 0.828, 9.692], [4.439, 0.126, 7.578], [1.286, 4.207, 11.921], [9.932, 1.533, 7.233], [8.912, 5.257, 10.946], [9.256, 10.279, 10.928], [4.446, 6.573, 11.848], [4.771, 2.489, 8.756], [3.202, 9.56, 12.956], [4.976, 4.428, 10.448], [3.667, 1.329, 8.38], [3.273, 6.317, 9.452], [2.744, 3.464, 5.306], [8.448, 7.494, 6.532], [2.689, 9.744, 14.464], [2.477, 0.441, 12.284], [3.612, 7.319, 6.262], [2.162, 5.523, 11.617], [7.721, 10.218, 5.794], [0.664, 5.128, 5.613], [2.115, 6.365, 8.311], [6.062, 6.389, 8.001], [7.395, 10.233, 15.799], [2.249, 4.91, 5.854], [8.604, 1.15, 8.087], [9.87, 1.815, 5.63], [4.262, 2.082, 11.427], [9.944, 8.963, 10.185], [8.905, 6.667, 10.174], [9.361, 3.34, 5.292], [0.924, 1.578, 5.165], [7.606, 2.42, 7.902], [9.434, 7.773, 7.81], [8.337, 8.736, 5.492], [9.93, 7.593, 9.322], [4.711, 6.505, 7.14], [6.597, 2.194, 10.811], [7.852, 10.403, 7.406], [7.817, 10.097, 11.711], [9.651, 4.77, 6.036], [9.295, 4.494, 7.608], [0.783, 6.709, 9.154], [6.132, 10.405, 5.448], [3.072, 6.178, 5.206], [8.175, 5.348, 12.343], [4.128, 8.732, 5.676], [7.008, 7.414, 7.226], [8.808, 6.131, 5.702], [6.715, 4.896, 7.99], [2.352, 7.602, 7.272], [1.195, 3.862, 13.481], [8.712, 0.802, 5.05], [2.509, 8.241, 12.252], [2.51, 1.845, 7.361], [9.003, 0.835, 9.636], [3.963, 5.655, 16.109], [10.366, 4.544, 11.208], [8.598, 1.59, 23.876], [2.122, 1.783, 17.492], [7.43, 0.055, 19.725], [1.868, 5.45, 19.567], [4.272, 3.658, 14.322], [8.568, 3.341, 21.922], [3.706, 3.055, 18.21], [9.221, 3.817, 17.869], [0.914, 8.576, 23.95], [3.456, 0.232, 17.631], [3.554, 7.313, 18.311], [9.808, 6.749, 18.163], [4.722, 5.078, 22.406], [8.602, 8.583, 23.886], [8.565, 10.33, 21.93], [5.777, 10.036, 18.597], [5.842, 3.332, 22.11], [3.352, 1.583, 23.888], [8.571, 6.841, 21.921], [9.743, 1.513, 20.313], [0.598, 6.835, 22.121], [2.811, 3.579, 19.894], [7.188, 8.166, 19.639], [9.884, 5.053, 20.3], [3.354, 8.574, 23.876], [7.312, 6.832, 23.502], [1.186, 3.212, 18.62], [9.978, 5.087, 22.408], [1.872, 9.053, 19.663], [7.421, 4.978, 19.657], [7.307, 3.336, 23.502], [3.319, 6.812, 21.928], [8.672, 6.804, 19.78], [0.254, 10.387, 19.508], [9.978, 8.582, 22.419], [3.313, 10.335, 21.932], [3.314, 3.323, 21.922], [3.352, 5.07, 23.882], [9.979, 1.584, 22.414], [0.911, 1.585, 23.945], [0.909, 5.084, 23.94], [7.31, 10.334, 23.51], [5.486, 7.909, 18.569], [9.614, 1.743, 15.063], [0.59, 3.334, 22.124], [2.063, 10.33, 23.52], [6.163, 8.58, 23.934], [0.592, 10.332, 22.136], [3.645, 10.495, 19.68], [2.651, 7.252, 19.991], [6.157, 5.083, 23.932], [1.994, 1.165, 19.745], [8.599, 5.091, 23.873], [0.355, 5.012, 18.14], [2.596, 4.448, 15.057], [4.582, 1.573, 20.365], [7.161, 2.038, 19.388], [2.062, 6.826, 23.513], [9.216, 0.226, 16.279], [4.788, 9.565, 12.684], [4.722, 1.584, 22.412], [9.839, 8.607, 20.331], [6.16, 1.589, 23.935], [0.571, 0.425, 17.567], [4.431, 8.537, 20.316], [4.73, 8.578, 22.41], [8.681, 3.371, 19.756], [5.837, 10.333, 22.126], [6.433, 6.24, 14.966], [2.062, 3.33, 23.511], [5.844, 6.828, 22.112], [4.416, 4.861, 20.197], [6.042, 6.109, 17.643], [2.644, 6.303, 14.013], [8.805, 10.32, 18.423], [6.77, 2.731, 13.762], [8.795, 2.57, 12.258], [5.717, 3.976, 18.511], [10.405, 9.642, 15.194], [6.892, 7.572, 12.851], [6.068, 3.122, 16.328], [5.186, 8.133, 16.448], [1.146, 5.227, 16.345], [5.026, 1.187, 14.633], [5.337, 10.364, 16.304], [8.355, 4.296, 15.451], [6.025, 0.86, 12.559], [1.891, 7.949, 16.178], [0.893, 0.773, 14.112], [2.051, 2.415, 15.636]]}, "structure_after_r2SCAN": {"cell_angstrom": [10.5, 10.5, 29.0], "elements": "Si Si Si O Si O Si O O O O Si Si Si Si O O Si O Si Si O O Si O Si O O Si O O Si O Si O Si Si O Si Si Si O O O O O O O O Si O O O O Si O O O O O O O O O O O O O O O O O O Hf Hf O O O O O O O O O Hf O O O O O O O O Hf O O O Hf O Hf O O Hf O Hf Hf Hf O O O Hf O O Hf Hf O O Hf O O Hf Hf O O O Hf Hf O O Hf Hf O Hf O O O O Hf Hf O O Hf O O O O O O Ba Y O Ba O O O O Y Ba Y Ba Y O", "tags": "101111000111011101011101101001101000010001110000010101001001000001010111211112112111222122212111221211221122222222112222112121111211212112121221111111111111111111", "positions_angstrom": [[2.853, 6.51, 12.476], [4.583, 10.281, 5.975], [4.565, 5.888, 10.326], [10.188, 0.405, 11.9], [5.156, 2.707, 14.472], [8.181, 4.101, 9.948], [7.96, 3.932, 8.361], [3.571, 0.845, 5.217], [2.392, 4.998, 7.479], [1.697, 2.688, 11.139], [5.789, 6.706, 9.584], [5.028, 6.244, 15.717], [2.43, 1.911, 5.734], [2.712, 1.44, 11.106], [5.247, 2.75, 10.331], [2.845, 0.761, 9.647], [4.439, 0.126, 7.578], [1.206, 4.106, 11.791], [9.932, 1.533, 7.233], [8.914, 5.221, 10.903], [9.218, 10.194, 10.834], [4.394, 6.481, 11.844], [4.771, 2.489, 8.756], [3.08, 9.4, 12.845], [5.027, 4.35, 10.487], [3.667, 1.329, 8.38], [3.282, 6.257, 9.441], [2.744, 3.464, 5.306], [8.448, 7.494, 6.532], [2.572, 9.604, 14.371], [2.373, 0.258, 12.162], [3.612, 7.319, 6.262], [2.179, 5.354, 11.553], [7.721, 10.218, 5.794], [0.664, 5.128, 5.613], [2.115, 6.365, 8.311], [6.062, 6.389, 8.001], [6.839, 9.94, 14.772], [2.249, 4.91, 5.854], [8.604, 1.15, 8.087], [9.87, 1.815, 5.63], [4.214, 1.981, 11.407], [9.989, 8.93, 10.128], [8.889, 6.638, 10.141], [9.361, 3.34, 5.292], [0.924, 1.578, 5.165], [7.606, 2.42, 7.902], [9.434, 7.773, 7.81], [8.337, 8.736, 5.492], [9.934, 7.554, 9.306], [4.711, 6.505, 7.14], [6.567, 1.982, 10.756], [7.852, 10.403, 7.406], [7.792, 9.896, 11.564], [9.651, 4.77, 6.036], [9.295, 4.494, 7.608], [0.79, 6.69, 9.156], [6.132, 10.405, 5.448], [3.072, 6.178, 5.206], [8.24, 5.293, 12.331], [4.128, 8.732, 5.676], [7.008, 7.414, 7.226], [8.808, 6.131, 5.702], [6.715, 4.896, 7.99], [2.352, 7.602, 7.272], [0.911, 3.868, 13.329], [8.712, 0.802, 5.05], [2.381, 8.056, 12.215], [2.51, 1.845, 7.361], [8.992, 0.813, 9.615], [3.859, 5.144, 15.973], [10.359, 4.496, 11.003], [7.898, 1.183, 23.37], [1.532, 1.383, 17.027], [7.048, -0.464, 19.241], [1.219, 5.016, 19.201], [3.893, 3.545, 13.911], [7.868, 2.934, 21.416], [3.118, 2.705, 17.645], [8.676, 3.306, 17.461], [0.213, 8.169, 23.444], [2.882, -0.159, 17.16], [3.121, 6.774, 17.851], [9.014, 6.222, 17.63], [4.022, 4.671, 21.9], [7.901, 8.175, 23.38], [7.865, 9.922, 21.424], [5.263, 9.7, 18.031], [5.142, 2.924, 21.604], [2.652, 1.175, 23.382], [7.871, 6.433, 21.414], [9.036, 0.959, 19.753], [-0.102, 6.427, 21.614], [2.28, 3.127, 19.403], [6.54, 7.832, 19.284], [9.165, 4.647, 19.8], [2.654, 8.166, 23.37], [6.612, 6.424, 22.996], [0.633, 2.781, 18.189], [9.278, 4.679, 21.901], [1.219, 8.5, 18.961], [6.707, 4.533, 19.128], [6.606, 2.929, 22.996], [2.619, 6.404, 21.422], [7.868, 6.287, 19.234], [-0.364, 9.902, 18.872], [9.278, 8.174, 21.913], [2.612, 9.928, 21.425], [2.613, 2.915, 21.416], [2.652, 4.662, 23.376], [9.278, 1.176, 21.908], [0.211, 1.177, 23.438], [0.208, 4.677, 23.434], [6.609, 9.926, 23.004], [4.929, 7.716, 18.107], [9.219, 1.352, 14.642], [-0.11, 2.926, 21.618], [1.363, 9.922, 23.014], [5.462, 8.172, 23.428], [-0.109, 9.924, 21.63], [3.002, 10.107, 19.204], [2.102, 6.778, 19.454], [5.457, 4.675, 23.425], [1.29, 0.631, 19.189], [7.898, 4.683, 23.367], [-0.263, 4.578, 17.829], [2.256, 4.165, 14.899], [3.751, 1.286, 19.848], [6.531, 1.45, 19.02], [1.361, 6.418, 23.007], [8.637, -0.246, 15.613], [4.659, 9.407, 12.605], [4.021, 1.176, 21.906], [9.096, 8.305, 19.778], [5.459, 1.182, 23.429], [0.045, -0.02, 16.905], [3.782, 8.197, 19.814], [4.029, 8.17, 21.903], [7.893, 2.858, 19.248], [5.137, 9.925, 21.62], [6.088, 6.066, 14.556], [1.362, 2.922, 23.005], [5.144, 6.421, 21.605], [3.729, 4.544, 19.717], [5.84, 6.079, 17.192], [2.52, 6.127, 13.989], [8.226, 9.853, 17.693], [6.484, 2.664, 13.506], [8.691, 2.514, 12.123], [4.942, 4.005, 17.801], [9.897, 9.184, 14.595], [6.84, 7.565, 12.675], [5.71, 3.086, 15.953], [4.582, 7.836, 15.946], [0.81, 4.96, 16.167], [4.656, 1.152, 14.361], [4.682, 10.04, 15.741], [7.938, 4.327, 15.15], [6.077, 0.598, 12.615], [1.397, 7.735, 15.892], [0.572, 0.442, 13.833], [1.631, 2.103, 15.2]]}, "run_times": ["melt and quench of 2 cells with the learned potential PET-MAD, 64 runs (162 atoms): 2,029 to 4,530 s each on 4 vCPUs (AMD EPYC, Intel Xeon).", "r²SCAN relaxation, 128 runs (162 atoms): 105 to 1,453 s each on 16 vCPUs (AMD EPYC, Intel Xeon).", "HSE06 single point, 4 runs (162 atoms): 361 to 460 s each on 16 vCPUs (AMD EPYC)."]}